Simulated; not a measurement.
{"formula": "PdAl", "space_group": "Pm-3m", "property": "surface energy and work function", "of": {"face": "(1 0 0)", "termination": "half a plane of Pd, with Al at 1.53 Å beneath it as cut"}, "method": {"name": "r²SCAN on a slab", "program": "dft", "known_error": "In our r²SCAN tests, work functions were 0.2 eV too low on average and up to 0.7 (37 faces of 16 crystals), and five elements' mean surface energies within 21% of measurement; compounds' are untested."}, "notes": ["The surface stress is rough: in our test on one face of a metal, it went from 0.8 to 1.9 N/m with the mesh and the thickness.", "The cut leaves half of one plane on each side, and a face that ends in a whole plane can have very different values.", "The cut breaks 43.0 Pd–Al (2.64 Å), 21.5 Pd–Pd (3.05 Å) and 10.7 Al–Al (3.05 Å) bonds per nm², for the two new faces together.", "The slab is bare and stoichiometric. A learned potential (PET-OMat) chose its cut and starting positions, from which r²SCAN relaxed it. A reconstruction may have been missed, and no other thickness was tried.", "The remaining notes are on the crystal's structure and ground state.", "A real form can lie above another if it is made at high pressure or temperature. DFT can also misrank two forms, as r²SCAN puts rutile above anatase, and hcp Co above bcc."], "structure": {"cell": {"a": 3.052}, "sites": [["Pd", "1a", 0, 0, 0], ["Al", "1b", 0.5, 0.5, 0.5]], "relaxed_in": "r²SCAN", "starting_structure": "a calculated one from the Materials Project", "slab": {"atoms": 20, "thickness_A": 15.3, "surface_cell": {"a": 3.05, "b": 6.1, "gamma": 90.0}}}, "values": {"surface_energy_J_per_m2": 1.89, "work_function_eV": 4.5, "tensile_surface_stress_averaged_over_directions_N_per_m": 2.0, "outer_atoms_move_out_from_slab_middle_A": {"Pd": -0.16}}, "ground_state": {"method": "r²SCAN", "program": "dft", "energy_above_hull_meV_per_atom": 35, "magnetic_order": "none"}, "notes_on_the_results": {"notes": ["Another cut of this face gives 2.01 J/m², as the mean of its two sides.", "Another cut of this face gives 1.9 J/m².", "The remaining notes are on the crystal's structure and ground state.", "The crystal lies 35 meV per atom above another structure of this formula, one from the Materials Project in space group P2_13."]}, "run_times": {"this_property": ["The learned potential PET-OMat, first guess at the structure, which DFT may not use (2 atoms): 6 s on 4 vCPUs (Intel Xeon).", "The learned potential PET-OMat, screening and relaxations of candidate slabs, 3 runs (at most 112 atoms): from 21 s (1 face) to 71 s (7 faces) on 16 vCPUs, summing to 1.9 min.", "r²SCAN relaxation in a fixed cell (14 atoms, 108 k-points, cell with vacuum, 4 steps): 42 s on 4 vCPUs (Intel Xeon Platinum 8488C).", "r²SCAN relaxation in a fixed cell, 5 runs (cell with vacuum): from 7 s (20 atoms, 81 k-points, 4 steps) to 25 s (36 atoms, 45 k-points, 5 steps) on 16 vCPUs (AMD EPYC), summing to 74 s.", "r²SCAN single point, 8 runs: from 11 s (2 atoms, 7,128 k-points) to 90 s (14 atoms, 234 k-points, cell with vacuum) on 4 vCPUs, summing to 4.0 min.", "r²SCAN single point, 4 runs (cell with vacuum): from 13 s (20 atoms, 169 k-points) to 28 s (36 atoms, 104 k-points) on 16 vCPUs (AMD EPYC), summing to 73 s.", "Together these used 89 vCPU-minutes.", "These runs were for 6 cuts of its faces together."]}}